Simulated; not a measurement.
{"formula": "Sr5FeMo4O15", "space_group": "P1", "property": "effective masses", "method": {"name": "r²SCAN+U without spin–orbit coupling or phonons, as the bare bands' conductivity masses, averaged over each edge's carriers at 300 K", "program": "The DFT code and BoltzTraP2 26.3.1"}, "notes": ["A carrier's mass is the harmonic mean over directions.", "The distance to the next band is the least at one k-point, among the states within 0.1 eV of the edge.", "The moments are held in their order, which a real crystal may have lost at 300 K. Another order, even of nearly the same energy, can halve or double a heavy mass.", "Values are capped at 50 mₑ. A heavier mass is only rough, and the interpolation's noise can make it far too light.", "The calculated cell is nearly 10 copies of a smaller one. That folds the bands, so the next band can be the same one, brought from another wavevector.", "These masses can depend strongly on the U, and with the same U two codes differed by a quarter in one of our tests. Real carriers in such a crystal may hop as small polarons, which are left out.", "The remaining notes are on the crystal's structure and ground state.", "The gap in r²SCAN+U may be too narrow, but a U on Mo or W can also open a gap in a crystal that is really a metal.", "r²SCAN+U can choose the wrong magnetic order, or give one to a crystal that really has none.", "With a U, an order of the d orbitals can distort a crystal far more than it really does."], "caution": "Some of these results are doubtful; see the notes after them.", "structure": {"cell": {"a": 5.603, "b": 6.922, "c": 8.972, "alpha": 74.31, "beta": 71.9, "gamma": 89.58}, "sites": [["Sr", "1a", 0, 0, 0], ["Sr", "1a", 0.19, 0.7935, 0.6219], ["Sr", "1a", 0.4032, 0.6024, 0.2022], ["Sr", "1a", 0.6022, 0.3908, 0.8129], ["Sr", "1a", 0.7939, 0.1873, 0.4192], ["Fe", "1a", 0.5899, 0.8951, 0.8144], ["Mo", "1a", 0.0015, 0.4961, 0.0117], ["Mo", "1a", 0.2027, 0.2918, 0.6107], ["Mo", "1a", 0.396, 0.0948, 0.2111], ["Mo", "1a", 0.7965, 0.6952, 0.4115], ["O", "1a", 0.036, 0.5153, 0.4967], ["O", "1a", 0.0566, 0.9212, 0.2913], ["O", "1a", 0.0997, 0.3932, 0.8131], ["O", "1a", 0.2396, 0.3201, 0.0999], ["O", "1a", 0.2868, 0.7053, 0.9079], ["O", "1a", 0.2962, 0.1875, 0.4095], ["O", "1a", 0.3874, 0.0833, 0.7116], ["O", "1a", 0.5078, 0.9941, 0.0142], ["O", "1a", 0.5267, 0.4704, 0.5243], ["O", "1a", 0.5359, 0.8559, 0.3347], ["O", "1a", 0.7091, 0.7894, 0.6007], ["O", "1a", 0.7291, 0.2757, 0.1258], ["O", "1a", 0.7835, 0.6814, 0.9151], ["O", "1a", 0.8887, 0.6008, 0.2192], ["O", "1a", 0.8913, 0.1029, 0.7037]], "relaxed_in": "r²SCAN+U (U = 2.5 eV on Fe and 2.7 eV on Mo)", "starting_structure": "a calculated one from the Materials Project"}, "values": {"electron_mass_mₑ": 2.7, "electron_masses_by_direction_mₑ": {"at 7° from c": 1.3, "at 8° from [1−10]": 2.7, "at 27° from [110]": "over 50"}, "electron_density_of_states_mass_mₑ": 4.2, "effective_density_of_conduction_states_at_300_K_per_cm3": 2.1e+20, "distance_to_the_next_conduction_band_of_its_spin_eV": 0.06, "hole_mass_mₑ": 3.6, "hole_masses_by_direction_mₑ": {"at 24° from [10−1]": 1.7, "at 7° from [111]": 4.6, "at 17° from [1−10]": 41}, "hole_density_of_states_mass_mₑ": 7.1, "effective_density_of_valence_states_at_300_K_per_cm3": 4.8e+20, "distance_to_the_next_valence_band_of_its_spin_eV": 0.04}, "ground_state": {"method": "r²SCAN+U", "program": "dft", "energy_above_hull_meV_per_atom": 14, "magnetic_order": "antiferromagnetic"}, "notes_on_the_results": {"notes": ["Electrons: 1.33 mₑ at 7° from c, 2.71 at 8° from [1−10] and 490 at 27° from [110], with a harmonic mean of 2.67. Their density-of-states mass, with all bands and valleys, is 4.15 mₑ. At the edge's own wavevector, the next band of its spin lies 0.23 eV higher. Among the states within 0.1 eV of the edge, that vertical distance falls to about 0.06 eV.", "The remaining notes are on the crystal's structure and ground state.", "The crystal's relaxation began in space group C2/m with 25 atoms in the primitive cell, and didn't keep that symmetry."], "on_the_method": {"known_error": "We have no test on magnets or on bands as narrow as its holes', whose masses depend strongly on the functional and the U, and whose real carriers often hop as small polarons."}}, "run_times": {"this_property": ["r²SCAN+U single point with band energies, 6 runs (50 atoms, 72 k-points, spin-polarised): from 2.5 min (bands at 2 k-points) to 12 min (bands at 273 k-points) on 16 vCPUs (AMD EPYC), summing to 52 min.", "BoltzTraP2, band interpolation and Boltzmann transport (50 atoms, 22 bands, 583 irreducible k-points): 14 s on 4 vCPUs (AMD EPYC).", "Together these used 14 vCPU-hours."]}}